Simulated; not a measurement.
{"step": "Zr(CH3CH(CH2)CH3)Br3* + H* → ZrBr3* + CH3CH(CH3)CH3*", "abbreviations": {"CH3CH(CH2)CH3": "isobutyl, C4H9"}, "face": "D0₂₃-ZrAl₃(110)", "about": "Part of a network of reactions for the thermal atomic layer deposition of ZrAl3 on itself. The slab was cut from the crystal at rev-vdW-DF2's lattice (a = 4.007, c = 17.296 Å), and is 8.6 Å thick, with its lowest 57% of atoms held and Al outermost. In rev-vdW-DF2 it had the lowest surface energy of 26 endings of 5 low-index faces that aren't polar, each in its smallest cell, at chemical potentials midway between those of the film's equilibria with its two neighbouring solids. In rev-vdW-DF2's tests of this slab with Cl, CO and an adatom, a finer k-mesh than the energies' moved an energy of adsorption by up to 0.03 eV (1.9%), a wider cell (where the site was the same) by 0.01 eV (0.7%), and more held layers by 0.05 eV (3.6%), where the percentages are of those energies' mean size. The film is taken to be this form of the crystal, though it may grow in another, or be amorphous.", "method": "Plane-wave PAW DFT in our DFT code. rev-vdW-DF2 made the structures and vibrations, from starts that learned potentials proposed, and r²SCAN+rVV10, optB88-vdW and RPBE are single points on those structures. optB88-vdW is close kin to rev-vdW-DF2, so their agreement shows little, and RPBE has no dispersion, so it binds large fragments too weakly. A star marks what is adsorbed. Each fragment is alone in its cell on a clean face, where a film that grows is crowded and rough. Energies are electronic, with no zero-point energy unless they say so. The slab is Al66Zr18, with its lowest 48 atoms held, in a cell of 1.47 nm² by 27.5 Å, with a dipole correction. Its k-mesh is 2×2 shifted for structures and 3×3 shifted for energies, which are extrapolated from a Gaussian smearing of 0.2 eV. Each energy had a search for lower electronic states. rev-vdW-DF2's also tested for a magnet, and the other methods have spin only where it found one. Wavenumbers are with the slab held still, so by the reduced mass the stretch of a bond to one of its atoms is too low, by up to about half where that atom is much the lighter. Reactants and products are each at their lowest found, and apart, from runs that aren't among those timed here. Atoms count as bonded within 1.22 times the sum of their covalent radii plus 0.1 Å, and hollows of different stacking aren't told apart.", "search": "The learned potential PET-MAD began 18 scans and 40 guesses with the bonds half made, and refined the lowest, which it also tried at 24 other places. Another learned potential climbed from 32 copies of the lowest tops. DFT tried 3 of the lowest paths, and a lower one may exist. Moves between sites and conformers are taken to be faster than the step. One calculator jumped between all these structures, which is the likely cause of any warning on its trajectory's energy.", "known_errors": ["Against 15 barriers of small molecules on Ru, Rh, Ir and NiAl, derived from measurements (three are those of functionals that match molecular beams, one of them RPBE), the mean absolute error was 0.41 eV (46% of the mean size) in rev-vdW-DF2, 0.50 (55%) in r²SCAN+rVV10, 0.35 (39%) in optB88-vdW and 0.16 (18%) in RPBE. On average rev-vdW-DF2 put the 7 from the gas 0.56 eV (77%) too low, the 5 splittings on the surface 0.29 eV (31%) too low and the 3 recombinations 0.28 eV (22%) too high. In rev-vdW-DF2, 29 differences between them of over 0.2 eV (0.87 on average) were 58% off, and 86% had the right sign. So rev-vdW-DF2 missed our pass mark (0.2 eV and 25%, with differences under 50% off and 85% right in sign). RPBE met it. Trends between faces are barely tested. No measured case had a halogen, a precursor or a large ligand, or was on Mo or a silicide.", "In all 26 whole reactions that were checked against tabulated enthalpies (of metal halides, carbonyls and RuO₄), all four methods put the way from the gaseous precursor to the film too far uphill, by a mean 1.6 to 1.9 eV a molecule (47% to 57% of the mean size). Their spread doesn't show this error, and how it's shared among the steps is unknown.", "A random 162 steps were searched again on PET-MAD alone, about three times as hard and from another seed. In rev-vdW-DF2 its top was over 0.1 eV lower (about 14% of a typical barrier) in 24, and that much higher in 11. Only 10 of the lower ones were converged saddles that lead to the products, and those were at most 0.5 eV lower.", "As a test of the program alone, VASP made r²SCAN+rVV10 single points on the same structures for 1099 steps of smaller fragments without spin. Its barriers differed from our DFT code's by a mean 0.004 eV (0.6% of their mean size), and by at most 0.03."], "outcome": "The top is a saddle that was converged on DFT's forces, with a negative curvature along its mode. DFT relaxations from its two sides gave the structures before and after it. Those could stop at 0.05 eV/Å, so either may be a shelf and no true minimum.", "top_above_the_reactants_eV": {"rev-vdW-DF2": 0.76, "r²SCAN+rVV10": 0.79, "optB88-vdW": 0.75, "RPBE": 0.55, "range": "0.24 eV, 34% of their mean size (0.04 eV without RPBE)"}, "reaction_energy_eV": {"rev-vdW-DF2": 0.12, "r²SCAN+rVV10": 0.23, "optB88-vdW": 0.1, "RPBE": -0.42, "range": "0.65 eV, 299% of their mean size (0.13 eV without RPBE)", "signs": "differ, but only by RPBE's"}, "rates": {"about": "By transition-state theory, at kT/h over the highest in free energy of the top and the two sides, with no tunnelling, diffusion or count of equivalent paths. Where two fragments meet, a constant is per site, and is to be multiplied by both coverages. The adsorbate's atoms vibrate harmonically on a rigid slab, with imaginary modes and those under 50 cm⁻¹ raised to that, which understates the entropy of what is loosely bound.", "°C": [200, 300, 400], "forward": {"rev-vdW-DF2_zero_point_change_to_the_top_eV": -0.01, "rev-vdW-DF2_prefactor_over_the_top_at_300_°C_per_s": "1.6e+13", "log10_rate_constant_per_s": {"rev-vdW-DF2": [5.1, 6.6, 7.6], "r²SCAN+rVV10": [4.8, 6.3, 7.4], "optB88-vdW": [5.2, 6.6, 7.6], "RPBE": [7.3, 8.4, 9.1], "range": [2.5, 2.1, 1.7], "range_without_RPBE": [0.4, 0.3, 0.2]}}, "backward": {"rev-vdW-DF2_zero_point_change_to_the_top_eV": -0.15, "rev-vdW-DF2_prefactor_over_the_top_at_300_°C_per_s": "8.5e+10", "log10_rate_constant_per_s": {"rev-vdW-DF2": [5.8, 6.7, 7.3], "r²SCAN+rVV10": [6.7, 7.4, 8.0], "optB88-vdW": [5.6, 6.6, 7.2], "RPBE": [2.2, 3.7, 4.8], "range": [4.5, 3.7, 3.2], "range_without_RPBE": [1.1, 0.8, 0.8]}}}, "in_rev-vdW-DF2": {"apart": {"Zr(CH3CH(CH2)CH3)Br3*": "Zr to 4 Al and 1 Zr; Br to 1 Al (×3); C to 1 Al", "H*": "H to 2 Al", "ZrBr3*": "Zr to 4 Al and 1 Zr; Br to 1 Al (×3)", "CH3CH(CH3)CH3*": "no bond to the slab"}, "along_the_path": {"before": {"eV_against_the_top_on_the_structures_mesh": -0.41, "parting_Zr1–C5_Å": 2.27, "forming_C5–H18_Å": 2.29, "bonded": "Zr to 4 Al and 1 Zr; Br to 1 Al (×3); H to 1 Al"}, "top": {"eV_against_the_top_on_the_structures_mesh": 0.0, "parting_Zr1–C5_Å": 2.43, "forming_C5–H18_Å": 1.54, "bonded": "Zr to 4 Al and 1 Zr; Br to 1 Al (×3); H to 1 Al"}, "after": {"eV_against_the_top_on_the_structures_mesh": -0.64, "parting_Zr1–C5_Å": 4.14, "forming_C5–H18_Å": 1.11, "bonded": "Zr to 4 Al and 1 Zr; Br to 1 Al (×3)"}}, "at_the_top": {"bonds_to_the_slab_Å": {"Zr1–Al(s)": [2.84, 3.17, 3.2, 3.45], "Zr1–Zr(s)": [3.2], "Br2–Al(s)": [2.51], "Br3–Al(s)": [2.52], "Br4–Al(s)": [2.59], "H18–Al(s)": [1.9]}, "own_bonds_Å": {"Zr1–Br2": 2.84, "Zr1–Br3": 2.78, "Zr1–Br4": 2.69, "Zr1–C5": 2.43, "C5–C8": 1.53, "C8–C10": 1.53, "C8–C14": 1.53, "Zr1–H18": 1.92}, "bader_charge_e": -1.4, "bader_charges_e": {"Zr1": 1.51, "Br2": -0.74, "Br3": -0.73, "Br4": -0.69, "C5": -0.29, "C8": 0.08, "C10": 0.03, "C14": 0.02}, "work_function_eV": {"clean": 4.21, "with_it": 4.26}, "d_band_centre_of_the_bonded_atoms_when_clean_eV": 1.24, "largest_move_of_a_slab_atom_Å": 0.13, "wavenumbers_cm-1": "841i 31 34 45 47 76 81 83 90 93 106 116 122 133 141 172 199 214 238 243 271 391 407 469 534 807 821 898 927 941 971 1022 1124 1154 1183 1286 1304 1346 1354 1371 1426 1435 1448 1450 1634 2808 2846 2925 2930 2986 2988 2993 2997 3003", "structure_Å": "Zr1 0.00 0.00 1.66; Br2 2.71 0.21 2.49; Br3 0.50 -2.62 2.43; Br4 -0.03 2.58 2.40; C5 -1.94 -0.37 3.07; H6 -1.92 -1.47 3.05; H7 -1.34 -0.02 3.94; C8 -3.39 0.09 3.23; H9 -3.93 -0.20 2.30; C10 -4.08 -0.62 4.40; H11 -5.14 -0.32 4.47; H12 -3.59 -0.36 5.35; H13 -4.04 -1.71 4.28; C14 -3.51 1.61 3.35; H15 -2.97 1.97 4.24; H16 -3.09 2.13 2.47; H17 -4.56 1.92 3.45; H18 -1.91 0.24 1.66; Zr(s) 0.60 0.00 -1.48; Al(s) 3.03 -0.43 0.08; Al(s) 1.13 -2.46 0.00; Al(s) -2.06 0.57 -0.21; Al(s) 0.03 2.61 -0.19"}}, "run_times": ["a search for a fragment's poses with the learned potential PET-MAD (101 atoms): 1,539 s on 16 vCPUs (Intel Xeon).", "a search for a step's saddles with the learned potential PET-MAD (102 atoms): 1,427 s on 16 vCPUs (Intel Xeon).", "rev-vdW-DF2 search for a saddle and its ends in our DFT code, with the learned potential PET-MAD choosing the steps (102 atoms): 956 s on 16 vCPUs (AMD EPYC).", "rev-vdW-DF2 relaxation of a slab in our DFT code (84 atoms): 34 s on 16 vCPUs (Intel Xeon).", "rev-vdW-DF2 single point on a slab in our DFT code, with a search for lower electronic states, 3 runs (84 to 102 atoms): 20 to 774 s each on 16 vCPUs (AMD EPYC, Intel Xeon).", "r²SCAN+rVV10 single point on a slab in our DFT code, with a search for lower electronic states, 2 runs (84 to 102 atoms): 112 to 174 s each on 16 vCPUs (AMD EPYC, Intel Xeon).", "optB88-vdW single point on a slab in our DFT code, with a search for lower electronic states, 2 runs (84 to 102 atoms): 67 to 71 s each on 16 vCPUs (AMD EPYC, Intel Xeon).", "RPBE single point on a slab in our DFT code, with a search for lower electronic states, 2 runs (84 to 102 atoms): 30 to 46 s each on 16 vCPUs (AMD EPYC, Intel Xeon).", "searches for saddles and their ends with a learned potential, and not DFT (102 atoms): 28 s on one shared H100.", "rev-vdW-DF2 force constants of an adsorbate by finite differences in our DFT code, 3 runs (102 atoms): 544 to 1,146 s each on 16 vCPUs (AMD EPYC, Intel Xeon)."]}